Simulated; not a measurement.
{"formula": "NaEuP4O12", "space_group": "P2_1/c", "property": "magnetic ground state among collinear orders", "method": {"name": "r²SCAN", "program": "dft", "known_error": "On compounds whose moments are Eu's in our tests, it told rightly whether a magnet has a net moment or is an antiferromagnet in 40 of 65, gave a net moment to 25 of the 51 antiferromagnets, and gave moments to all 6 that have no magnetic order. Its competing phases and elements may have used any of our builds. Put on one zero, their energies agreed within 0.13 meV per atom in nine of ten, but about one magnetic run in fifty ended in another state."}, "notes": ["The moments are spins alone, and a site's is that within a sphere whose radius is about 0.4 of its atom's shortest bond.", "r²SCAN puts Eu's filled 4f levels too high, which narrows the gap of a compound of divalent Eu or closes it, and its volume can be 5% too small. It also binds trivalent Eu too weakly, by about 0.6 eV for each Eu atom beyond its usual error, in our test against measurement.", "Beside the open 4f shell of trivalent Ce, Eu or Yb, the gap in r²SCAN usually opens at the 4f levels, and was 4 to 8 times too narrow in our tests on five oxides."], "caution": "Some of these results are doubtful; see the notes after them.", "structure": {"cell": {"a": 7.198, "b": 13.083, "c": 12.135, "beta": 125.73}, "sites": [["Na", "4e", 0.0628, 0.2216, 0.0633], ["Eu", "4e", 0.463, 0.2185, 0.9767], ["P", "4e", 0.0077, 0.6016, 0.2569], ["P", "4e", 0.1129, 0.6148, 0.7365], ["P", "4e", 0.3447, 0.6285, 0.1962], ["P", "4e", 0.4312, 0.09, 0.6993], ["O", "4e", 0.0728, 0.5131, 0.7907], ["O", "4e", 0.0974, 0.6258, 0.167], ["O", "4e", 0.095, 0.1468, 0.8976], ["O", "4e", 0.1928, 0.6082, 0.4056], ["O", "4e", 0.2002, 0.1659, 0.2946], ["O", "4e", 0.2152, 0.6893, 0.85], ["O", "4e", 0.2962, 0.5801, 0.7095], ["O", "4e", 0.3271, 0.7118, 0.1066], ["O", "4e", 0.3455, 0.162, 0.5837], ["O", "4e", 0.3521, 0.5221, 0.134], ["O", "4e", 0.3633, 0.1094, 0.7922], ["O", "4e", 0.4732, 0.1323, 0.1553]], "relaxed_in": "r²SCAN", "starting_structure": "a calculated one from the Materials Project"}, "values": {"magnetic_order": "ferromagnetic", "kind_of_order_is_decided_in_this_method": false, "net_moment_μB_per_formula_unit": 6.0, "magnetisation_T": 0.3, "site_moments_μB": {"Eu": 5.95}, "list_of_orders": [{"order": "parallel spins", "energy_meV_per_magnetic_atom": 0}, {"order": "spins opposed in all of the Eu–Eu pairs at 5.74 Å, none at 6.12 Å, none at 6.19 Å and none at 7.20 Å", "energy_meV_per_magnetic_atom": 0.0}, {"order": "spins opposed in none of the Eu–Eu pairs at 5.74 Å, none at 6.12 Å, all at 6.19 Å and all at 7.20 Å", "energy_meV_per_magnetic_atom": 0.1}, {"order": "spins opposed in all of the Eu–Eu pairs at 5.74 Å, none at 6.12 Å, all at 6.19 Å and all at 7.20 Å", "energy_meV_per_magnetic_atom": 0.1}]}, "ground_state": {"method": "r²SCAN", "program": "dft", "energy_above_hull_meV_per_atom": 0}, "notes_on_the_results": {"notes": ["By their coarse meshes of k-points, the list's energies can be several meV off.", "The lowest orders that were compared lie within 1 meV per magnetic atom of each other, so in this method the crystal would order only below about 10 K, if at all, unless other pairs of spins couple more strongly.", "Its Eu has a moment of about 6 μB, which marks it as trivalent, or nearly so. The real trivalent ion has no moment in its ground state, since its orbital moment, which is left out here, cancels its spin. r²SCAN also puts its one empty majority-spin 4f level at or just above the Fermi level, which closes any real gap or makes it far too narrow.", "The magnetic order is undecided, since the lowest states are too close to rank with confidence. One of them has opposed spins and no net moment, and the values are for another.", "This is the lowest state found from 17 collinear starts. The list's distances and energies, per Eu, are from rougher runs with fewer k-points, on the structure relaxed from parallel spins. With the full k-points, and relaxed only where that promised a gain, the best other state lies within 0.1 meV per Eu of it. In the rougher runs, an opposed order at +0.3 meV per Eu has a gap in r²SCAN that is 0.05 eV wider than parallel spins'. The list leaves out further states, from +0.2 up."]}}